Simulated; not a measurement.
{"formula": "BaPt2SnSb", "space_group": "P2_1/m", "property": "Mössbauer parameters", "of": {"nucleus": "121Sb"}, "method": {"name": "r²SCAN", "program": "dft", "known_error": "In our tests its isomer shifts missed 16 measured ones by 0.5 mm/s on average, and its quadrupole couplings missed 83 measured ones of various elements, three of them Sb's, by 10% in the median."}, "notes": ["The parameters are for atoms at rest. Velocities are for the γ ray of 37.13 keV. The coupling is eQVzz, for the ground level's tabulated quadrupole moment Q of −543 mb (Stone, IAEA, INDC(NDS)-0833, 2021).", "The isomer shift is against InSb, from the density at the nucleus by a straight line that is fitted to the measured shifts of 16 sites. In our tests that line put InSb itself at +0.47 mm/s, and not at zero. How well it ranks similar crystals hasn't been tested.", "Spin–orbit coupling is left out, which can move the gradients at and beside Pt, Sn and Sb. In our tests it moved some heavy elements' by next to nothing, and Bi's in Bi₂Se₃ by over half."], "caution": "The crystal's structure or ground state is in some doubt; see the notes after the results.", "values": {"sites": {"Sb": {"isomer_shift_mm_per_s": -0.24, "quadrupole_coupling_mm_per_s": 8.24, "Vzz_1e21_V_per_m2": -18.8, "asymmetry": 0.32, "Vzz_axis": "along c"}}}, "structure": {"cell": {"a": 4.937, "b": 4.807, "c": 10.29, "beta": 92.5}, "sites": [["Ba", "2e", 0.2384, 0.25, 0.2496], ["Pt", "2e", 0.2636, 0.25, 0.6194], ["Pt", "2e", 0.8156, 0.25, 0.0034], ["Sn", "2e", 0.3017, 0.25, 0.8894], ["Sb", "2e", 0.7535, 0.25, 0.5019]], "relaxed_in": "r²SCAN", "starting_structure": "a calculated one from the Open Quantum Materials Database"}, "ground_state": {"method": "r²SCAN", "program": "dft", "energy_above_hull_meV_per_atom": 18, "magnetic_order": "none"}, "notes_on_the_results": {"notes": ["By Löwdin's projections, Sb's valence shell holds 1.62 s and 3.31 p electrons, of which the p orbital along the axis of Vzz holds 1.23 electrons, and the two across it 1.04 each on average. These counts move charge from anions to cations, so they compare only between sites with like neighbours, and to about 0.03 electron. In our tests an imbalance of under 0.2 electron followed the gradient poorly. In a few test crystals an s electron was worth about −19 mm/s of shift, and a p electron +1.", "The remaining notes are on the crystal's structure and ground state.", "Another structure of this formula, one from OQMD in space group P2_1/m too but with its atoms arranged differently, lies 15 meV per atom below the crystal."]}, "run_times": {"this_property": ["r²SCAN single point with electric field gradients, 2 runs (10 atoms): 22 s (800 k-points) and 50 s (1,690 k-points) on 16 vCPUs.", "r²SCAN single point (10 atoms, 360 k-points): 22 s on 16 vCPUs (AMD EPYC).", "Together these used 25 vCPU-minutes."]}}